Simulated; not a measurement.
{"formula": "Mg4Ag2ZnGa2", "space_group": "P-1", "property": "optical response and colour of a metal", "method": {"name": "r²SCAN", "program": "dft", "known_error": "In our tests on 21 metals, its reflectance near 633 nm missed the measured one by 4 percentage points in the median, but by 19 to 28 in copper, TiN and AuAl₂, and in an earlier test by 38 in VN."}, "notes": ["The spectrum is that of independent particles, without local fields or spin–orbit coupling. The free electrons' damping isn't calculated, but taken as 0.1 eV. The transitions between bands are smeared by 0.1 eV, and their lifetimes, which would smooth peaks and dips, are left out.", "A reflectance is a flat surface's at normal incidence, and the colour is that of its mirror reflection in daylight. They and ε are means over polarisations. The film is free-standing and has that mean ε, and the sunlight is AM1.5G. The sphere is far smaller than the wavelength, and a value for a range is a mean over photon energy.", "r²SCAN puts the filled d bands of Ag too high, so any transitions from them begin too low, in a true metal by some tenths of an eV.", "The lowest plasmon is taken as the first energy at which ε₁ rises through zero with an ε₂ under 2, or under 5 if that zero is sharp. The strongest peak of energy loss can lie far higher. Over 8 eV ε₁ often grazes zero, so the plasmon can be many eV wide, and another zero could have counted. Its energy hasn't been tested against measurement."], "values": {"unscreened_plasma_energy_of_free_electrons_eV": 5.44, "least_unscreened_plasma_energy_over_polarisations_eV": 4.89, "polarisation_of_plasmon_and_onset": "in the direction in which the crystal conducts best", "lowest_plasmon_eV": 11.41, "interband_onset_eV": null, "reflectance_percent": {"450 nm": 78, "550 nm": 77, "633 nm": 74, "650 nm": 73}, "permittivity_at_633_nm": {"ε1": -21, "ε2": 32}, "interband_ε2": {"0.5 eV": 102, "0.75 eV": 76, "1 eV": 58, "1.25 eV": 49, "1.5 eV": 42, "2 eV": 30, "3 eV": 9.5, "5 eV": 2.1}, "plasmonic_quality_−ε1/ε2_at_633_nm": 0.66, "colour_CIELAB": {"L*": 90, "a*": -1, "b*": -1, "C*": 2}, "sunlight_absorbed_by_an_opaque_piece_percent": 24, "daylight_through_a_10_nm_film_percent": 13, "width_of_hyperbolic_range_eV": 0.0, "absorption_of_a_small_sphere_in_water_um2_per_um3": {"400 to 700 nm": 7.9, "700 to 1350 nm": 2.7}, "mean_interband_ε2_from_800_to_2500_nm": 63}, "structure": {"cell": {"a": 4.957, "b": 5.029, "c": 7.083, "alpha": 78.82, "beta": 74.71, "gamma": 81.95}, "sites": [["Mg", "2i", 0.1652, 0.5974, 0.7632], ["Mg", "2i", 0.2614, 0.7426, 0.3043], ["Ag", "2i", 0.4028, 0.2466, 0.089], ["Zn", "1a", 0, 0, 0], ["Ga", "2i", 0.3034, 0.1916, 0.503]], "relaxed_in": "r²SCAN", "starting_structure": "a calculated one from the Alexandria database"}, "ground_state": {"method": "r²SCAN", "program": "dft", "energy_above_hull_meV_per_atom": 81, "magnetic_order": "none"}, "notes_on_the_results": {"notes": ["The free electrons' plasma energy is 5.44 eV (6.4 at 49° from b, 5.0 at 13° from a and 4.9 at 38° from c). The plasmon is given for light polarised in the direction in which the crystal conducts best. With the transitions between bands, the lowest plasmon lies at 11.41 eV, where that polarisation's ε₁ rises through zero and ε₂, with the free electrons' part, is 0.59.", "For light polarised in the direction in which the crystal conducts best, the ε₂ of the transitions between bands is already over 1 at 0.3 eV, the lowest energy that is looked at, so no onset is given. A clear window, in which it stays under 1 just above the plasmon, is looked for only where the plasmon lies under 5 eV.", "At 633 nm, depending on the polarisation, the reflectance runs from 68 to 77%, a contrast of 9 points.", "The absorption of a small sphere of it in water has no strong, clear peak between 0.5 and 5 eV, but rises to 200 μm² per μm³ by 5 eV. The sphere's plasmon needs ε₁ near −3.5 and a small ε₂.", "From 0.86 eV to 1.16 eV, ε₁ is negative for one polarisation and positive for another. But to count as hyperbolic it has to be larger in size than ε₂ in both, and no such range is 0.05 eV wide. Within that stretch it comes nearest at 1.00 eV, where ε is −52 + 62i at 35° from b and 5.2 + 60i at 54° from a."]}, "run_times": {"this_property": ["r²SCAN single point with independent-particle optics (9 atoms, 405 k-points, 108 bands, k·p interpolation between the k-points): 34 s on 16 vCPUs (AMD EPYC)."]}}